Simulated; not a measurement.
{"formula": "BaEuI2F2", "space_group": "P4mm", "property": "band gap", "method": {"name": "HSE06, without phonons or spin–orbit coupling, but for the values that name the coupling", "program": "our DFT code", "known_error": "In our tests on three rock-salt chalcogenides of divalent europium, HSE06's gap was 1 to 1.5 eV narrower than the measured one, and we have no test on its other compounds."}, "notes": ["The least direct gap is taken within one spin.", "With divalent europium this gap depends on the code: VASP's is usually about 0.3 eV narrower than our DFT code's.", "That is with the moments along c, and is only an estimate, since a magnet's band edges may be other states in the two methods.", "The remaining notes are on the crystal's structure and ground state.", "r²SCAN can make the volume of a compound of divalent Eu 5% too small.", "r²SCAN puts europium's filled 4f states too high, so the real gap may be much wider than r²SCAN's.", "r²SCAN+rVV10 can choose the wrong magnetic order, or give one to a crystal that really has none."], "caution": "The crystal's structure or ground state is in some doubt; see the notes after the results.", "structure": {"cell": {"a": 4.444, "c": 8.152}, "sites": [["Ba", "1a", 0, 0, 0], ["Eu", "1b", 0.5, 0.5, 0.33], ["I", "1a", 0, 0, 0.5032], ["I", "1b", 0.5, 0.5, 0.8128], ["F", "2c", 0.5, 0, 0.1759]], "relaxed_in": "r²SCAN+rVV10", "starting_structure": "a calculated one from the Open Quantum Materials Database"}, "values": {"band_gap_eV": 3.38, "gap_type": "indirect, but nearly direct", "valence_top_at": "M", "conduction_bottom_at": "Γ", "least_direct_gap_eV": 3.39, "least_direct_gap_at": "Γ", "band_gap_with_spin_orbit_eV": 3.08}, "ground_state": {"method": "r²SCAN+rVV10", "program": "our DFT code", "energy_above_hull_meV_per_atom": 23, "band_gap_eV": 1.3, "band_gap_with_spin_orbit_eV": 1.01, "magnetic_order": "ferromagnetic", "kind_of_order_is_decided_in_this_method": false}, "notes_on_the_results": {"notes": ["Both edges belong to the majority spin.", "The gap with spin–orbit coupling is HSE06's, less the 0.30 eV that the coupling takes from the gap in r²SCAN+rVV10 on this structure.", "The remaining notes are on the crystal's structure and ground state.", "The crystal's strongest bonds, judged by their lengths, formed layers before its relaxation, and now form a three-dimensional network.", "The magnetic order is undecided, since the lowest states are too close to rank with confidence.", "The gap depends on the order: in r²SCAN+rVV10 and on the same k-points, another state, with opposed spins and no net moment, has a gap that is 0.08 eV wider."]}, "run_times": {"this_property": ["Our DFT code, HSE06 single point with band energies (6 atoms, 75 k-points, bands at 6 k-points, spin-polarised): 37 s on 16 vCPUs (Intel Xeon)."]}}